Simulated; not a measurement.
{"formula": "Sb2Se3", "space_group": "C2/m", "property": "point defect", "of": {"defect": "Sb vacancy", "site": ["Sb", "4i", 0.1142, 0, 0.4524]}, "method": {"name": "HSE06 supercell at one k-point, with the atoms held where r²SCAN+rVV10 left them after a search in PBEsol, and corrected for its size", "program": "VASP 6.6.1, with our DFT code for the band gap and the permittivities, our DFT code for the step to the valence-band top, and pydefect 0.10.1 for the correction", "known_error": "This sort of defect wasn't checked systematically, but donors' levels deeper than 0.1 eV were 0.3 eV from measured ones on average, and anion vacancies' 0.5 eV. Any check of this hybrid's levels against measurement, here or in the notes, used r²SCAN's step from the supercell's highest filled level to the valence-band top. None was repeated with the hybrid's own step, which is used here. That step is calculated in our DFT code, and is taken to be the same in VASP."}, "notes": ["Charges from +1 to −3 were calculated, in a supercell of 50 atoms whose images lie 9.9 Å apart. There, at one mean-value k-point, away from Γ, VASP relaxed 31 defect structures with PBEsol, and then, with r²SCAN+rVV10, the best at each charge that the defect held. A relaxation stops, often at its first step in the second functional, once it is predicted to gain under 4 meV more in the first or 8 meV in the second, and that gain is counted. One that runs out of steps may have up to 50 meV left. The size correction (after Kumagai and Oba) uses a static permittivity of 19 to 121 by axis. Of two sites it is on the one that is lowest at a charge of −3, by 0.28 eV in PBEsol. Its other charges were started only there, and on another site its levels may differ.", "At a charge of −1 or above, the vacancy's holes can bond the anions around it in many ways. So further starting structures brought those anions together, or moved one towards the empty site. The most promising new structures, if any, were also relaxed in r²SCAN+rVV10, and count where it finds them clearly lower. A still lower one isn't ruled out.", "Only the nearest neighbours are listed, so longer bonds may be left out.", "The remaining notes are on the crystal's structure and ground state.", "Without spin–orbit coupling, a narrow gap in r²SCAN+rVV10 of a compound of Sb, Te, Hg or Tl can be too wide as well as too narrow."], "caution": "The crystal's structure or ground state is in some doubt; see the notes after the results.", "structure": {"cell": {"a": 14.096, "b": 4, "c": 9.913, "beta": 96.68}, "sites": [["Sb", "4i", 0.1142, 0, 0.4524], ["Sb", "4i", 0.3044, 0, 0.8632], ["Se", "4i", 0.1245, 0, 0.9616], ["Se", "4i", 0.2761, 0, 0.3452], ["Se", "4i", 0.4689, 0, 0.7088]], "relaxed_in": "r²SCAN+rVV10", "starting_structure": "a guess, made by putting other elements into another crystal's structure, and relaxing or resizing it with learned potentials"}, "values": {"host_band_gap_eV": 0.83, "stable_charges": [1, -3], "transition_levels": [{"charges": "+1/-3", "above_valence_band_eV": 0.31, "below_conduction_band_eV": 0.52}]}, "ground_state": {"method": "r²SCAN+rVV10", "program": "our DFT code", "energy_above_hull_meV_per_atom": 16, "magnetic_order": "none"}, "notes_on_the_results": {"notes": ["VASP then ran HSE06 on four of the defect's structures and on the perfect cell, with the atoms held. Those are the states that were stable in r²SCAN or might become so, and the hybrid hasn't tested any other charge. The valence-band top is the perfect cell's highest level, moved by HSE06's own step from its k-point to the true top, and the gap of 0.8 eV is HSE06's by our DFT code. These values leave out spin–orbit coupling, which narrows the ground state's gap by 0.07 eV. The step from the perfect cell's highest filled level to the valence-band top is 0.30 eV, by two HSE06 runs in our DFT code on r²SCAN+rVV10's structures: the perfect supercell at its one k-point, and the crystal's own cell on a k-mesh. Having only one k-point shifts that level, usually downwards through the exact exchange, and counting the step from it cancels that error.", "A hybrid can put a charge's structures and spins in another order than r²SCAN+rVV10 does, and tends to favour bonds between anions. So any other one that r²SCAN+rVV10 had relaxed was to be repeated too, if by r²SCAN+rVV10's differences of energy it would come within 0.2 eV of being stable in HSE06, or within 0.8 eV where it has more such bonds than r²SCAN+rVV10's choice. That added one run, at a charge of −1, but that changes none of the stable states.", "As the Fermi level rises through the gap, the defect's charge goes from +1 to −3. (+1/−3) lies 0.31 eV above the valence-band top and 0.52 eV below the conduction-band bottom. It takes more than one electron at once (negative U), and there the charge 0 lies 0.43 eV higher by a hydrogen-like estimate, −1 lies 0.12 eV higher and −2 lies 0.30 eV higher by a hydrogen-like estimate.", "Counting from the valence-band top, the study from r²SCAN+rVV10's energies, in the same gap, has (+1/−3) at 0.20 eV.", "At a charge of −3, its 5 nearest Se (at first 2.63 to 3.11 Å away) move by up to 0.2 Å outwards and 0.5 Å inwards. At a charge of +1, one Se atom nearby moves 2.5 Å, into the empty site, and then has 2 Se at 2.39 Å.", "The remaining notes are on the crystal's structure and ground state.", "The crystal lies 16 meV per atom above another structure of this formula, a measured one (COD 1537807) in space group Pnma, whose strongest bonds, judged by their lengths, form chains."]}, "run_times": {"this_property": ["Our DFT code, r²SCAN single point, 2 runs (10 atoms): 9 s (40 k-points) and 14 s (144 k-points) on 4 vCPUs (AMD EPYC).", "Our DFT code, r²SCAN single point with band energies (10 atoms, 96 k-points, bands at 141 k-points): 16 s on 16 vCPUs (AMD EPYC).", "Our DFT code, r²SCAN single point with band energies, 4 runs (10 atoms): from 12 s (96 k-points, bands at 10 k-points) to 18 s (96 k-points, bands at 39 k-points) on 4 vCPUs (AMD EPYC), summing to 61 s.", "Our DFT code, HSE06 single point with band energies (10 atoms, 60 k-points, bands at 7 k-points): 3.3 min on 16 vCPUs (AMD EPYC).", "Our DFT code, r²SCAN DFPT Γ-point phonons, permittivity and Born charges with their ground state (10 atoms, 144 k-points, further k-points of its own for the field's response): 2.8 min on 16 vCPUs (AMD EPYC).", "pydefect, finite-size charge corrections, 37 runs: 2 to 5 s each on 4 vCPUs, summing to 1.9 min.", "Our DFT code, HSE06 single point of the perfect supercell for the step to the valence-band top (50 atoms, 1 k-point): 13 s on 16 vCPUs (Intel Xeon).", "Our DFT code, HSE06 single point with band edges for the step to the valence-band top (10 atoms, 84 k-points): 28 s on 16 vCPUs (Intel Xeon).", "Its runs, timed or not, include those on the perfect crystal, and the semilocal search for the defect's structures."]}}